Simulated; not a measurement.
{"formula": "Li3NbS4", "space_group": "I-43m", "property": "relaxed structure and formation energy", "method": {"name": "r²SCAN", "program": "our DFT code", "known_error": "On compounds other than oxides and halides in our tests, it missed measured formation enthalpies by 0.06 eV per atom and volumes by 1.6% on average. Its competing phases and elements may have used any of our builds. Put on one zero, their energies agreed within 0.13 meV per atom in nine of ten, but about one magnetic run in fifty ended in another state."}, "notes": ["A learned potential took the relaxation's first steps, and DFT finished it. No distortion of lower symmetry was looked for, except any that an order of spins or orbitals brings, so the crystal may be unstable against one.", "The hull is built from a list of measured and predicted phases of these elements, in the same method. Most of those were relaxed by a learned potential and then loosely by DFT, which in a few left the potential's cell as it was.", "In our tests the cohesive energies of 22 transition metals missed by 0.4 eV per atom on average, and a compound carries its elements' errors in proportion.", "A label such as S1 counts that element's sites, in the structure's order.", "The formation energy is relative to bcc Li, bcc Nb and orthorhombic S₈.", "The relaxed crystal is itself among the listed phases, one from the Materials Project.", "The gap in r²SCAN is typically 20 to 30% too narrow, by our tests."], "structure": {"cell": {"a": 10.321}, "sites": [["Li", "24g", 0.1305, 0.1305, 0.3694], ["Nb", "8c", 0.3594, 0.3594, 0.3594], ["S", "8c", 0.114, 0.114, 0.114], ["S", "24g", 0.1206, 0.1206, 0.6363]], "relaxed_in": "r²SCAN", "before_relaxation": {"source": "a calculated one from the Materials Project", "space_group": "I-43m", "cell": {"a": 10.311}, "sites": [["Li", "24g", 0.1308, 0.1308, 0.3684], ["Nb", "8c", 0.359, 0.359, 0.359], ["S", "8c", 0.1145, 0.1145, 0.1145], ["S", "24g", 0.1209, 0.1209, 0.635]]}}, "values": {"formation_energy_eV_per_atom": -1.353, "energy_above_hull_meV_per_atom": 0, "cohesive_energy_eV_per_atom": 4.23, "band_gap_eV": 1.73, "gap_is_direct": true, "least_direct_gap_eV": 1.73, "density_g_per_cm3": 2.92, "volume_Å3_per_atom": 17.18, "magnetic_order": "none", "dimensions_of_bonding": 3, "is_polar": false, "nearest_neighbours_Å": {"Nb–S": 2.32, "Li–S": 2.57}, "neighbours": {"Li": "6 S at 2.57 to 2.76 Å [LiS₆ octahedron, angles 85 to 96°]", "Nb": "6 S (3 at 2.32 and 3 at 2.66 Å) [NbS₆ octahedron, uneven bonds, angles 78 to 100°]", "S1": "3 Li at 2.65 Å and 3 Nb at 2.66 Å", "S2": "1 Nb at 2.32 Å and 5 Li (2 at 2.57, 2 at 2.59 and 1 at 2.76 Å)"}, "shortest_distances_of_other_pairs_Å": {"Li–Nb": 3.34, "Li–Li": 3.49}, "lowest_mixture_of_other_formulas": [{"formula": "Li2Nb3S6", "space_group": "P6_322", "share_of_atoms": 0.458, "formation_energy_eV_per_atom": -1.46, "structure_is_by_analogy": true}, {"formula": "Li2S", "space_group": "Fm-3m", "share_of_atoms": 0.438, "formation_energy_eV_per_atom": -1.511, "structure_is_from": "the Materials Project"}, {"formula": "S", "share_of_atoms": 0.104}], "energy_above_that_mixture_meV_per_atom": -23}, "measured": ["Measured on Li3NbS4 (rock salt): density 2.92 g/cm³ (powder, mechanochemically prepared, may contain amorphous phase, gas pycnometry)."], "notes_on_the_results": {"notes": ["Through its 6 S, Li shares edges with 9 Li and 3 Nb, and corners with 4 Li (Li–S–Li 175°) and 2 Nb. Through its 6 S, Nb shares edges with 9 Li and 3 Nb, and corners with 6 Li.", "Only estimates put some other structures of this formula higher, so one may still be lower. They rest partly on a stored DFT result in ABINIT's r²SCAN, shifted by a fit to the scale of our DFT code's r²SCAN, and partly on a structure that a learned potential relaxed, and DFT didn't. The nearest are in space groups P-43m and Pbca, and are estimated to lie about 55 and 65 meV per atom higher.", "No moments survive from a start with parallel spins.", "The band gap is direct, at Γ. The valence bands are as high at a point near k = (0.13, 0.13, 0), to within 0.01 eV. Here k is in the reciprocal axes of the conventional cell."]}, "run_times": {"relaxation_and_ground_state": ["The learned potential PET-MAD, first guess at the structure, which DFT may not use (32 atoms): 20 s on 4 vCPUs (Intel Xeon).", "Our DFT code, r²SCAN single point (32 atoms, 3×3×3 k-mesh, spin-polarised): 31 s on 4 vCPUs (Intel Xeon).", "Our DFT code, r²SCAN single point (32 atoms, 5×5×5 k-mesh): 9 s on 16 vCPUs (Intel Xeon).", "Our DFT code, r²SCAN relaxation (32 atoms, 3×3×3 k-mesh, 7 steps): 13 s on 16 vCPUs (Intel Xeon).", "Our DFT code, r²SCAN single point with band energies, 2 runs (32 atoms, 3×3×3 k-mesh): 10 s (bands at 22 k-points) and 18 s (bands at 23 k-points) on 16 vCPUs (Intel Xeon).", "Together these used 17 vCPU-minutes."]}}